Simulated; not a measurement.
{"formula": "La3Al2Sn3", "space_group": "Cmcm", "property": "electric field gradients and quadrupole couplings", "method": {"name": "r²SCAN", "program": "dft", "known_error": "In our tests on 74 crystals, none a known magnet or with a U, 83 quadrupole couplings lay typically 10% from the measured ones, but small ones can be far off, and in four salts with nearly degenerate d orbitals Fe's Mössbauer splittings were mostly 1.6 to 3 times too large."}, "notes": ["The gradients are for atoms at rest. Vzz is the tensor's principal value of largest size. A coupling is the size of eQVzz/h, for the isotope's tabulated quadrupole moment Q (Stone, IAEA, INDC(NDS)-0833, 2021). A site's number counts its element's sites in the structure's order.", "Spin–orbit coupling is left out, which can move the gradients at and beside Sn. In our tests it moved some heavy elements' by next to nothing, and Bi's in Bi₂Se₃ by over half.", "The gradients are those of the magnetic state, whose order, uneven filling of the orbitals or slight distortion can give a site a gradient or an asymmetry that the structure's symmetry forbids. Where it makes a site's atoms differ, the largest is given. An NQR line leaves out the hyperfine field of that order, which would split it."], "caution": "Some of these results are doubtful; see the notes after them.", "values": {"sites": {"La1": {"Vzz_1e21_V_per_m2": -1.75, "asymmetry": 0.68, "isotope": "139La", "quadrupole_coupling_size_MHz": 8.71, "highest_NQR_line_MHz": 1.78}, "La2": {"Vzz_1e21_V_per_m2": 4.54, "asymmetry": 0.25, "isotope": "139La", "quadrupole_coupling_size_MHz": 22.6, "highest_NQR_line_MHz": 4.81}, "Al": {"Vzz_1e21_V_per_m2": 0.93, "asymmetry": 0.3, "Vzz_axis": "at 59° to its shortest bond (to Sn)", "isotope": "27Al", "quadrupole_coupling_size_MHz": 3.28, "highest_NQR_line_MHz": 0.967}, "Sn1": {"Vzz_1e21_V_per_m2": -11.4, "asymmetry": 0.12}, "Sn2": {"Vzz_1e21_V_per_m2": 6.87, "asymmetry": 0.21}}}, "structure": {"cell": {"a": 4.54, "b": 12.108, "c": 16.081}, "sites": [["La", "4c", 0, 0.1497, 0.25], ["La", "8f", 0, 0.4377, 0.1099], ["Al", "8f", 0, 0.2742, 0.6101], ["Sn", "4c", 0, 0.8678, 0.25], ["Sn", "8f", 0, 0.1314, 0.0421]], "relaxed_in": "r²SCAN", "starting_structure": "a calculated one from the Alexandria database"}, "ground_state": {"method": "r²SCAN", "program": "dft", "energy_above_hull_meV_per_atom": 43, "magnetic_order": "ferromagnetic", "kind_of_order_is_decided_in_this_method": false}, "notes_on_the_results": {"notes": ["By Löwdin's projections, Al's p orbital along the axis of Vzz holds 0.67 electrons, and the two across it 0.74 each on average. These counts move charge from anions to cations, so they compare only between sites with like neighbours, and to about 0.03 electron. In our tests an imbalance of under 0.2 electron followed the gradient poorly.", "At La1, La2, Sn1 and Sn2, a coarser mesh of k-points may change the gradient by up to a quarter, or by 0.04 × 10²¹ V/m² where it is small.", "The remaining notes are on the crystal's structure and ground state.", "The magnetic order is undecided, since a rougher run with opposed spins, which are slight within the atomic spheres, ended near or below parallel spins and wasn't followed up. DFT often gives a metal weak moments that the real one lacks, so this one's may not be real."]}, "run_times": {"this_property": ["r²SCAN single point with electric field gradients, 2 runs (16 atoms, spin-polarised): 66 s (192 k-points) and 2.3 min (480 k-points) on 16 vCPUs (AMD EPYC).", "r²SCAN single point (16 atoms, 192 k-points, spin-polarised): 1.8 min on 16 vCPUs (AMD EPYC).", "Together these used 83 vCPU-minutes."]}}